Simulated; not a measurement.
{"formula": "SrCrTcO6", "space_group": "P312", "property": "band gap", "method": {"name": "HSE06, without phonons or spin–orbit coupling", "program": "dft", "known_error": "In our tests on 44 magnetic insulators of 3d metals, HSE06 missed the measured gap, mostly an edge of absorption, by 0.7 eV on average, and was usually too wide."}, "notes": ["The least direct gap is taken within one spin.", "The remaining notes are on the crystal's structure and ground state.", "Without a U, r²SCAN can turn an insulating oxide or halide with moments into a metal.", "r²SCAN can give a metal moments that are too large, or that the real one lacks, and can choose the wrong order."], "caution": "Some of these results are doubtful; see the notes after them.", "values": {"band_gap_eV": 0.82, "gap_type": "indirect", "valence_top_at": "K", "conduction_bottom_at": "Γ", "least_direct_gap_eV": 1.03, "least_direct_gap_at": "K"}, "structure": {"cell": {"a": 5.11, "c": 5.279}, "sites": [["Sr", "1a", 0, 0, 0], ["Cr", "1d", "1/3", "2/3", 0.5], ["Tc", "1f", "2/3", "1/3", 0.5], ["O", "6l", 0.3878, 0.0053, 0.6994]], "relaxed_in": "r²SCAN", "starting_structure": "a calculated one from the Alexandria database"}, "ground_state": {"method": "r²SCAN", "program": "dft", "energy_above_hull_meV_per_atom": 93, "band_gap_eV": 0.0, "magnetic_order": "ferromagnetic", "kind_of_order_is_decided_in_this_method": false}, "notes_on_the_results": {"notes": ["Both edges belong to the majority spin.", "HSE06 can hold up moments and open a false gap in a compound of a 4d or 5d metal that is really a metal, as many ruthenates and molybdates are.", "The structure was relaxed as a metal's, since r²SCAN leaves it no gap.", "The remaining notes are on the crystal's structure and ground state.", "The magnetic order is undecided, since the lowest states are too close to rank with confidence.", "The Cr and Tc ions lie on a symmetry axis and, by a rough count from the net moment, may have their d level partly filled, and no run started from a Jahn–Teller distortion that alternates from ion to ion. So r²SCAN could have missed a gap that needs such a distortion, or an order of the orbitals or charges."]}, "run_times": {"this_property": ["HSE06 single point with band energies, 2 runs (9 atoms, 135 k-points, bands at 6 k-points, spin-polarised): 66 s to 1.7 min each on 16 vCPUs (Intel Xeon).", "PBEsol+U single point, 6 runs (9 atoms, 3×3×3 k-mesh, spin-polarised): 5 to 10 s each on 4 vCPUs (Intel Xeon), summing to 48 s.", "PBEsol+U search for the lowest filling of the orbitals (9 atoms, 3×3×3 k-mesh, spin-polarised, light settings): 51 s on 4 vCPUs (Intel Xeon).", "Together these used 51 vCPU-minutes."]}}